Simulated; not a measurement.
{"formula": "RbLiCe2S4", "space_group": "Cmcm", "property": "a calculation that gave no result", "of": {"calculation": "an absorption spectrum", "settings": {"gap": "HSE06", "wavelength": 589, "thickness": 500}}, "method": {"name": "an absorption spectrum, for the crystal as relaxed in r²SCAN+rVV10", "program": "dft"}, "notes": ["The remaining notes are on the crystal's structure and ground state.", "r²SCAN leaves the 4f electron of trivalent Ce at the Fermi level, which can make an insulator a metal. A partly filled 4f shell has several states in r²SCAN, and a calculation can end in one that is up to 0.1 eV per atom above the lowest.", "Beside the open 4f shell of trivalent Ce, Eu or Yb, the gap in r²SCAN+rVV10 usually opens at the 4f levels, and was 4 to 8 times too narrow in our tests on five oxides.", "r²SCAN+rVV10 can choose the wrong magnetic order, or give one to a crystal that really has none."], "caution": "The crystal's structure or ground state is in some doubt; see the notes after the results.", "structure": {"cell": {"a": 4.199, "b": 13.987, "c": 14.279}, "sites": [["Rb", "4c", 0, 0.1064, 0.25], ["Li", "4c", 0, 0.8331, 0.25], ["Ce", "8f", 0, 0.3665, 0.0598], ["S", "4a", 0, 0, 0], ["S", "4c", 0, 0.4205, 0.25], ["S", "8f", 0, 0.2599, 0.6092]], "relaxed_in": "r²SCAN+rVV10", "starting_structure": "a calculated one from the Alexandria database"}, "ground_state": {"method": "r²SCAN+rVV10", "program": "dft", "energy_above_hull_meV_per_atom": 0, "magnetic_order": "antiferromagnetic", "kind_of_order_is_decided_in_this_method": false}, "notes_on_the_results": {"notes": ["The electrons settled in another state when the spectrum was calculated.", "The remaining notes are on the crystal's structure and ground state.", "The magnetic order is undecided, since the states that were compared may fill their orbitals differently."]}, "run_times": {"this_calculation": ["r²SCAN+rVV10 single point with independent-particle optics (32 atoms, 24 k-points, 1 k-point for the optics, 136 empty bands, spin-polarised): 2.9 min on 16 vCPUs (Intel Xeon)."]}}